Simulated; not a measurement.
{"material": "amorphous SiO₂/largely crystalline HfO₂ with an oxide layer of 50% In and 50% Th", "family": "dipole layers between amorphous silica and largely crystalline hafnia", "design": {"dopant": "Th", "codopant": "In", "share": 50}, "added_cations_1e14_per_cm2": {"In": 3.63, "Th": 3.63}, "method": "Learned potentials made this structure. NEP89 quenched the two films, and PET-MAD relaxed them, and then, with every mass set to 25 u, melted the middle of the stack at 5000 K, held it at 3200 K for 4.5 ps, cooled it to 1400 K in 9 ps and then to 100 K, and relaxed it. r²SCAN at 500 eV (PAW, Γ point, dipole correction) then relaxed it for up to 12 steps, towards 0.12 eV/Å. Atoms tagged 0 stayed where the potentials put them, and those tagged 2 moved as one body. The undoped stacks' and crystalline oxides' values were calculated beforehand in the DFT code, with the same PAW files. A threshold shift is the vacuum step of a blank, which is the same stack with a layer of HfO₂, less this stack's.", "check_against_measurements": "This method missed its check: for six elements, differences between mean shifts were 0.32 V off, where 0.25 was allowed and predicting no change gives 0.44. That supports a large change's direction, and not its size. The other quantities are unchecked. No measured shift was compared for In. No measured shift was compared for Th.", "limits": "There is no silicon channel, gate metal or fixed charge, and the layer was put at the interface by hand. The potentials have no explicit long-range electrostatics. PET-MAD's energies favour large dipoles more than r²SCAN's do, so it probably exaggerates differences between layers. The slab's free faces can set its gap. The melt's height is fixed by an assumed volume for each oxide, which the added thickness mostly repeats.", "note": "This is one small glass. Its step scatters from glass to glass by 0.6 to 1.2 V, depending on the layer, so only the mean of many is a prediction. A state's shares are as the DFT code divides it among the atoms, and another division would give other shares.", "zero_of_the_shifts": "The blank only adds HfO₂ to HfO₂, which should shift nothing, yet its vacuum step lies 0.26 ± 0.05 V from that of the stack with no layer, for an unknown cause. So the zero of these shifts is unsure by about that much, and those from the blank were mostly more negative than the measured ones. This layer's mean shift is negative from the blank and positive from the stack with no layer, so the calculation doesn't show which way it moves a threshold.", "threshold_shift_of_all_cells_V": {"mean": -0.2, "standard_error": 0.065, "cells": 126, "mean_from_the_stack_with_no_layer": 0.063}, "r2SCAN": {"vacuum_step_hafnia_less_silica_eV": -0.306, "slab_gap_eV": 2.342, "highest_filled_state_shares": {"Si": 0.0, "O": 0.95, "Hf": 0.05, "Th": 0.0, "In": 0.0}, "lowest_empty_state_shares": {"Si": 0.04, "O": 0.51, "Hf": 0.02, "Th": 0.02, "In": 0.42}, "threshold_shift_V": -1.09, "largest_force_left_eV_per_angstrom": 0.059, "dopants": {"In": {"effective_coordination_number": 4.51, "oxygen_bond_angstrom": 2.119, "share_of_its_oxygens_on_Si": 0.41, "share_of_its_oxygens_on_Hf": 0.59}, "Th": {"effective_coordination_number": 6.0, "oxygen_bond_angstrom": 2.356, "share_of_its_oxygens_on_Si": 0.45, "share_of_its_oxygens_on_Hf": 0.45}}, "Si_O_Si_bridges": 41, "oxygens_on_one_Si": 14, "O_O_bonds": 0}, "structure_from_the_learned_potentials": {"cell_angstrom": [10.5, 10.5, 29.0], "elements": "Si O O Si O O O O O O O O O O Si O O O O Si O Si O Si O O O Si O O Si O Si Si O O O O O Si O O Si Si Si Si Si O O O O O O Si Si O O O Si Si Si Si O O O O O O Si Si O O O O Hf O O Hf Hf O O Hf O O O O O Hf Hf O O Hf Hf O O Hf O O O O O Hf O O O Hf Hf Hf O O Hf O O O Hf O O O O O O O O Hf O Hf Hf Hf Hf O O O O O O O O Hf Hf Hf Hf O O O Th O O Th In O O O O O O O Th O In In O O In Th O O", "tags": "1001111100110100100000001010110110011001000101000001100100111100111110012212212222211111122211212111212122211212122211221122112121112212122211111111111111111111111111", "positions_angstrom": [[5.651, 5.329, 9.819], [6.033, 1.217, 6.216], [3.886, 8.082, 8.532], [8.047, 5.268, 13.837], [2.757, 0.989, 12.617], [0.493, 10.209, 12.742], [10.158, 0.657, 9.478], [8.671, 1.863, 11.381], [4.447, 2.524, 7.942], [1.002, 2.716, 5.179], [4.368, 4.832, 10.726], [6.849, 4.288, 10.047], [8.086, 0.843, 7.902], [1.469, 7.697, 9.651], [3.244, 1.565, 8.472], [6.092, 9.52, 7.748], [2.577, 3.503, 12.023], [9.304, 9.105, 7.951], [6.905, 5.936, 5.944], [1.547, 9.244, 5.783], [5.449, 5.414, 8.195], [9.769, 4.477, 8.412], [0.288, 3.91, 7.311], [2.596, 6.413, 5.906], [6.995, 8.717, 12.056], [10.462, 9.365, 5.504], [7.927, 9.987, 10.114], [6.982, 0.121, 6.918], [6.972, 6.248, 13.026], [5.977, 6.762, 10.59], [2.14, 1.703, 5.794], [0.603, 2.201, 11.325], [3.956, 4.323, 12.224], [4.805, 9.402, 8.719], [7.857, 9.764, 5.85], [9.372, 3.176, 9.29], [1.18, 6.168, 11.846], [8.753, 5.523, 7.721], [1.642, 5.239, 5.308], [2.213, 2.063, 11.463], [5.622, 3.816, 6.043], [9.032, 7.354, 5.887], [8.516, 5.862, 6.157], [6.628, 9.968, 11.044], [4.952, 2.414, 6.392], [4.406, 8.6, 14.247], [9.152, 8.893, 6.315], [4.192, 6.049, 5.886], [2.104, 0.169, 5.242], [2.278, 7.878, 5.201], [9.487, 4.816, 5.296], [2.857, 1.8, 10.017], [2.867, 9.139, 13.898], [5.515, 5.344, 6.559], [2.284, 7.912, 8.283], [5.297, 9.538, 10.243], [2.138, 6.531, 7.461], [2.01, 1.713, 7.43], [8.903, 10.341, 8.883], [1.864, 10.403, 13.54], [0.438, 6.706, 10.486], [9.851, 2.018, 10.292], [3.814, 0.082, 8.31], [1.738, 9.137, 7.386], [0.018, 5.442, 9.526], [5.271, 9.957, 14.568], [5.11, 3.192, 12.655], [8.613, 10.348, 13.962], [6.123, 7.302, 12.112], [0.465, 4.179, 5.721], [3.65, 2.209, 5.444], [3.578, 5.34, 13.389], [7.294, 10.086, 23.755], [2.046, 3.075, 23.772], [1.207, 8.877, 16.079], [2.046, 10.079, 23.76], [4.49, 6.572, 23.821], [2.02, 8.351, 19.731], [5.918, 3.075, 22.281], [9.734, 3.078, 23.818], [7.294, 3.082, 23.748], [0.673, 10.08, 22.288], [9.735, 6.582, 23.812], [0.915, 8.556, 18.064], [4.759, 7.481, 15.404], [8.055, 3.794, 13.161], [6.192, 3.17, 20.207], [1.114, 2.371, 16.229], [7.28, 4.845, 19.591], [2.046, 6.582, 23.771], [4.49, 3.07, 23.816], [0.676, 3.081, 22.297], [7.046, 8.203, 19.506], [7.528, 6.402, 18.11], [10.059, 4.829, 22.003], [6.692, 1.433, 19.26], [2.082, 8.327, 21.808], [0.774, 10.14, 20.172], [6.141, 10.047, 19.988], [1.064, 1.165, 17.938], [7.33, 8.329, 21.803], [3.494, 6.834, 17.07], [10.057, 8.331, 21.997], [3.154, 9.002, 16.654], [2.085, 4.832, 21.815], [8.588, 8.33, 23.385], [3.338, 1.322, 23.393], [4.116, 3.716, 17.66], [6.211, 6.498, 20.213], [7.332, 4.837, 21.799], [2.156, 1.368, 19.693], [4.489, 10.072, 23.819], [8.858, 8.742, 19.295], [9.735, 10.08, 23.811], [8.585, 1.33, 23.382], [7.329, 1.33, 21.797], [0.982, 3.065, 20.123], [1.448, 0.463, 15.047], [10.058, 1.333, 21.998], [4.802, 1.323, 21.997], [8.41, 0.93, 18.447], [5.751, 0.897, 17.569], [4.808, 4.826, 22.006], [3.338, 8.322, 23.394], [6.903, 3.485, 17.968], [6.668, 6.829, 16.381], [8.586, 4.829, 23.385], [10.002, 10.133, 18.521], [5.92, 10.076, 22.286], [9.205, 4.58, 19.19], [7.0, 1.701, 14.742], [0.716, 3.311, 14.39], [2.082, 1.334, 21.809], [4.806, 8.323, 22.003], [9.417, 2.058, 15.918], [7.295, 6.581, 23.764], [5.033, 5.495, 17.003], [0.676, 6.58, 22.294], [5.924, 6.576, 22.291], [3.341, 4.823, 23.399], [0.762, 4.761, 19.154], [0.5, 8.0, 14.417], [0.955, 6.573, 20.075], [6.245, 8.598, 17.582], [1.356, 5.605, 13.936], [4.796, 7.836, 12.847], [3.663, 7.639, 18.876], [9.449, 1.86, 13.667], [6.924, 2.981, 11.524], [7.679, 8.122, 15.244], [2.704, 5.025, 18.175], [3.046, 2.941, 16.242], [1.855, 6.729, 16.0], [9.815, 9.755, 16.535], [9.713, 7.612, 11.03], [7.686, 5.174, 15.444], [9.332, 8.373, 13.098], [0.316, 4.001, 17.214], [4.517, 9.779, 18.054], [8.688, 3.764, 16.979], [3.202, 10.135, 19.56], [9.494, 5.944, 13.689], [5.322, 1.321, 13.66], [7.544, 10.36, 16.009], [6.263, 0.863, 11.794], [3.716, 2.401, 19.063]]}, "structure_after_r2SCAN": {"cell_angstrom": [10.5, 10.5, 29.0], "elements": "Si O O Si O O O O O O O O O O Si O O O O Si O Si O Si O O O Si O O Si O Si Si O O O O O Si O O Si Si Si Si Si O O O O O O Si Si O O O Si Si Si Si O O O O O O Si Si O O O O Hf O O Hf Hf O O Hf O O O O O Hf Hf O O Hf Hf O O Hf O O O O O Hf O O O Hf Hf Hf O O Hf O O O Hf O O O O O O O O Hf O Hf Hf Hf Hf O O O O O O O O Hf Hf Hf Hf O O O Th O O Th In O O O O O O O Th O In In O O In Th O O", "tags": "1001111100110100100000001010110110011001000101000001100100111100111110012212212222211111122211212111212122211212122211221122112121112212122211111111111111111111111111", "positions_angstrom": [[5.695, 5.306, 9.796], [6.033, 1.217, 6.216], [3.886, 8.082, 8.532], [8.077, 5.207, 13.675], [2.762, 1.009, 12.54], [0.543, 10.112, 12.552], [10.189, 0.649, 9.424], [8.669, 1.801, 11.284], [4.447, 2.524, 7.942], [1.002, 2.716, 5.179], [4.422, 4.866, 10.736], [6.852, 4.214, 9.973], [8.086, 0.843, 7.902], [1.45, 7.727, 9.629], [3.244, 1.565, 8.472], [6.092, 9.52, 7.748], [2.582, 3.556, 11.966], [9.304, 9.105, 7.951], [6.905, 5.936, 5.944], [1.547, 9.244, 5.783], [5.449, 5.414, 8.195], [9.769, 4.477, 8.412], [0.288, 3.91, 7.311], [2.596, 6.413, 5.906], [7.026, 8.674, 12.006], [10.462, 9.365, 5.504], [7.941, 9.978, 10.104], [6.982, 0.121, 6.918], [6.956, 6.176, 12.929], [6.082, 6.749, 10.483], [2.14, 1.703, 5.794], [0.607, 2.23, 11.26], [3.986, 4.33, 12.215], [4.805, 9.402, 8.719], [7.857, 9.764, 5.85], [9.358, 3.168, 9.252], [1.207, 6.207, 11.767], [8.753, 5.523, 7.721], [1.642, 5.239, 5.308], [2.214, 2.11, 11.431], [5.622, 3.816, 6.043], [9.032, 7.354, 5.887], [8.516, 5.862, 6.157], [6.64, 9.948, 11.036], [4.952, 2.414, 6.392], [4.423, 8.549, 14.088], [9.152, 8.893, 6.315], [4.192, 6.049, 5.886], [2.104, 0.169, 5.242], [2.278, 7.878, 5.201], [9.487, 4.816, 5.296], [2.877, 1.838, 10.0], [2.892, 9.071, 13.692], [5.515, 5.344, 6.559], [2.284, 7.912, 8.283], [5.305, 9.532, 10.237], [2.138, 6.531, 7.461], [2.01, 1.713, 7.43], [8.911, 10.339, 8.878], [1.895, 10.336, 13.363], [0.435, 6.702, 10.427], [9.861, 2.009, 10.232], [3.814, 0.082, 8.31], [1.738, 9.137, 7.386], [0.066, 5.409, 9.495], [5.278, 9.909, 14.408], [5.106, 3.166, 12.612], [8.637, 10.318, 13.77], [6.158, 7.263, 12.013], [0.465, 4.179, 5.721], [3.65, 2.209, 5.444], [3.609, 5.319, 13.397], [7.362, 9.992, 23.473], [2.114, 2.981, 23.491], [1.25, 8.788, 15.88], [2.115, 9.985, 23.479], [4.558, 6.478, 23.54], [2.068, 8.265, 19.467], [5.987, 2.981, 21.999], [9.802, 2.985, 23.537], [7.362, 2.988, 23.467], [0.742, 9.986, 22.007], [9.804, 6.488, 23.531], [0.942, 8.505, 17.838], [4.818, 7.411, 15.204], [8.074, 3.739, 12.999], [6.272, 3.087, 19.946], [1.27, 2.298, 15.999], [7.345, 4.76, 19.326], [2.114, 6.488, 23.489], [4.558, 2.976, 23.535], [0.744, 2.987, 22.016], [7.123, 8.116, 19.256], [7.644, 6.361, 17.887], [10.127, 4.736, 21.721], [6.73, 1.335, 19.037], [2.151, 8.233, 21.527], [0.843, 10.068, 19.908], [6.197, 9.949, 19.739], [1.171, 1.087, 17.688], [7.399, 8.235, 21.522], [3.572, 6.698, 16.848], [10.125, 8.237, 21.715], [3.202, 8.922, 16.394], [2.154, 4.738, 21.534], [8.657, 8.236, 23.104], [3.406, 1.228, 23.112], [4.34, 3.574, 17.389], [6.266, 6.395, 19.935], [7.4, 4.743, 21.518], [2.269, 1.284, 19.432], [4.557, 9.978, 23.537], [8.9, 8.742, 19.016], [9.804, 9.986, 23.53], [8.654, 1.236, 23.101], [7.397, 1.236, 21.515], [1.072, 2.97, 19.834], [1.488, 0.376, 14.872], [10.126, 1.239, 21.717], [4.871, 1.229, 21.716], [8.469, 0.927, 18.221], [5.817, 0.79, 17.323], [4.876, 4.732, 21.724], [3.406, 8.228, 23.113], [6.842, 3.435, 17.678], [6.748, 6.746, 16.168], [8.654, 4.736, 23.104], [10.071, 10.122, 18.272], [5.988, 9.982, 22.005], [9.271, 4.421, 18.862], [7.027, 1.659, 14.658], [0.778, 3.203, 14.187], [2.15, 1.24, 21.527], [4.874, 8.23, 21.722], [9.515, 1.963, 15.772], [7.364, 6.487, 23.483], [5.145, 5.415, 16.745], [0.745, 6.486, 22.012], [5.993, 6.482, 22.01], [3.409, 4.729, 23.117], [0.897, 4.658, 18.861], [0.55, 7.869, 14.25], [1.022, 6.471, 19.777], [6.294, 8.506, 17.348], [1.349, 5.55, 13.836], [4.801, 7.79, 12.679], [3.707, 7.537, 18.623], [9.46, 1.836, 13.547], [6.896, 2.896, 11.442], [7.745, 8.053, 15.025], [2.862, 4.862, 17.922], [3.245, 2.784, 15.967], [1.882, 6.622, 15.87], [9.864, 9.701, 16.305], [9.646, 7.555, 10.883], [7.772, 5.089, 15.283], [9.373, 8.336, 12.956], [0.466, 3.941, 16.932], [4.563, 9.685, 17.78], [8.753, 3.616, 16.813], [3.275, 10.033, 19.308], [9.51, 5.886, 13.48], [5.289, 1.339, 13.666], [7.591, 10.269, 15.818], [6.26, 0.831, 11.788], [3.844, 2.285, 18.792]]}, "run_times": ["melt and quench of 2 cells with the learned potential PET-MAD, 64 runs (166 atoms): 2,127 to 7,478 s each on 4 vCPUs (AMD EPYC, Intel Xeon).", "r²SCAN relaxation, 128 runs (166 atoms): 109 to 1,569 s each on 16 vCPUs (AMD EPYC, Intel Xeon).", "HSE06 single point, 4 runs (166 atoms): 486 to 1,029 s each on 16 vCPUs (AMD EPYC, Intel Xeon)."]}